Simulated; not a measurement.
{"formula": "Ta6VFe", "space_group": "I4/mmm", "property": "magnetic moments under pressure", "method": {"name": "r²SCAN, from cells of slightly less and more volume with the shape and atoms relaxed, at 0 K", "program": "dft", "known_error": "In our tests of r²SCAN on three strongly magnetic metals, the net moment's fall with pressure was within 12% of the measured one in two of them, but three times too small in YFe₂, and in 29 crystals whose d ln m/d ln V was 1 or more, another meta-GGA found no magnetic order in half, and typically differed by a factor of two in the rest."}, "notes": ["The values leave out spin–orbit coupling.", "The remaining notes are on the crystal's structure and ground state.", "r²SCAN puts the magnetic metals Cr, Fe and Co too low in energy beside many of their compounds, so one that has been made can seem unstable, most of all where that element is among its competing phases.", "r²SCAN can give a metal moments that are too large, or that the real one lacks, and can choose the wrong order."], "structure": {"cell": {"a": 4.529, "c": 12.94}, "sites": [["Ta", "4e", 0, 0, 0.2473], ["Ta", "8g", 0, 0.5, 0.1173], ["V", "2a", 0, 0, 0], ["Fe", "2b", 0, 0, 0.5]], "relaxed_in": "r²SCAN", "starting_structure": "a calculated one from the Alexandria database"}, "values": {"log_moment_slope_with_log_volume": 4.56, "hydrostatic_bulk_modulus_GPa": 187}, "ground_state": {"method": "r²SCAN", "program": "dft", "energy_above_hull_meV_per_atom": 74, "magnetic_order": "ferrimagnetic"}, "notes_on_the_results": {"notes": ["With 2% less and more volume (steps of 0.02 in ln V), and the shape and atoms relaxed, in the same magnetic order, the pressure changes by +3.88 and −3.59 GPa, which is a bulk modulus of 187 GPa. Each 1% of volume changes a by 0.36% and c by 0.29%.", "The integral of the spin density's size, which is 0.42 μB per atom, changes by −9.19% when squeezed and by +9.04% when stretched, so d ln m/d ln V is 4.56. The net moment changes by −0.115 and +0.114 μB per formula unit."]}, "run_times": {"this_property": ["r²SCAN relaxation in a fixed cell, 7 runs (32 atoms, 168 k-points, spin-polarised): from 91 s (2 steps) to 5.5 min (3 steps) on 16 vCPUs, summing to 20 min."]}}